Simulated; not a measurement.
{"film": "amorphous In–Ga–Zn oxide (In:Ga:Zn = 1:2:1)", "defect": "one added H", "method": "Plane-wave PAW DFT in VASP 6.6.1, with the potentials In_d, Ga_d_GW, Zn, O and H, at 450 eV, in a periodic amorphous cell of about 72 metal atoms, made self-consistent at the one k-point (¼, ¼, ¼). Each run begins with a rough one in PBEsol, which in a charged cell gives a BRMIX warning, as it starts from neutral atoms. Every run is a single point at a structure that r²SCAN relaxed in our DFT code, in a cell that a learned potential had quenched. A defect's structure is a minimum from a search about one site. It needn't be the lowest there, nor its charge the stable one. The cell has one defect for about 100 O, and a uniform background cancels any charge. Its O are matched to the perfect film's by the least movement, which also names any vacant site, and a distance from the defect is from the nearest of that site and its H. r²SCAN and LAK are meta-GGAs, and HSE06 is a screened hybrid. A quadrupole coupling, as NMR sees it, is C_Q = eQV_zz/h, where V_zz is the largest principal value in size of the electric field gradient at the nucleus, with the atoms at rest and no spin. η is that tensor's asymmetry, from 0 to 1, and near 1 the sign of C_Q means little. Q is 2.85783 for ²H, −25.58 for ¹⁷O, 772 for ¹¹⁵In, 107 for ⁷¹Ga and 122 for ⁶⁷Zn, in mb (Pyykkö, Mol. Phys. 116, 1328, 2018), the last good to 8%. The cores are frozen, so their polarisation is left out. The atoms described are any H, any hydroxyl's O, the nearest metal to any H on metal and, where electrons are trapped, the nearby metal or pair of metals whose spheres gain most s electrons in r²SCAN. Beside an H, those must also match the metals that hold the electrons in our DFT code. If that leaves no O or no metal, the most changed one is added, which is that within 4 Å whose 1s level the defect moves most, up or down. In, Ga and Zn count as bonded to O within 2.65, 2.35 and 2.5 Å, and to H within 2.45, 2.2 and 2.25, and H to O within 1.3.", "film's_making": "The film is modelled by 8 cubic, periodic and stoichiometric cells of 171 atoms, with no surface and no hydrogen of their own. A learned potential cooled each from a melt, at 10 K/ps from 1,900 to 700 K, at no pressure. r²SCAN relaxed the cells to zero pressure, though a cube keeps a shear stress of about 1 GPa, and aged them: it put a vacancy (neutral, and +2) or a proton at each O, or a hydride beside each metal atom, relaxed, undid that and relaxed again, and kept any form that was over 0.04 eV lower with no O–O or metal–metal bond. A wider search can still find lower ones. A sputtered or ALD film isn't made so, and its structure may differ.", "known_errors": "Against PySCF's r²SCAN with all electrons in 11 small molecules, the gradients at In, Ga and Zn were on average 10 to 12% too small with the usual potentials, and 2 to 4% with semicore ones, which free the next s and p shells. With either they were about 4% too small at O, and 3% too large at H. In four cells of amorphous InGaZnO₄, semicore potentials raised In's by 10%, Ga's by 9% and Zn's by 4%. No value here is corrected for that. In five defects' cells with the usual potentials, a cutoff of 600 eV or four k-points moved an element's in r²SCAN by under 1% on average. No larger cell was tried, and no second code has repeated a film.", "lab_check": "Against seven measured couplings of Zn, Ga and O in crystalline oxides and hydroxides, r²SCAN's median miss was 20%, which misses our bar of 15%, LAK's 20% and HSE06's 18%. r²SCAN's were 20 to 26% too small at three Ga, 43% at the one Zn, and up to 17% too large at three O. With semicore potentials, which we tried afterwards, its median miss was 18%. We found none at In or H, or in a film.", "series": "Quadrupole couplings: added H atoms in amorphous In–Ga–Zn oxide (In:Ga:Zn = 1:2:1)", "cell": {"name": "cell 3, site 150", "atoms_with_no_defect": "In18 Ga36 Zn18 O99", "side_Å": 12.83, "film's_density_g/cm³": 5.66}, "charge": "−1", "hydrogen_is": "H on metal", "atoms_within_4_Å_of_the_defect_or_described_below,_by_their_numbers_in_this_cell,_xyz_in_Å": "H 171: 0.00 0.00 0.00; Zn 66: -0.05 0.51 -1.75; In 17: -1.66 0.47 0.80; O 151: -1.31 1.93 -0.82; O 91: 0.36 -1.42 -2.01; O 132: -0.38 1.65 2.21; Zn 71: -1.00 -2.43 -1.04; O 150: -2.53 -1.26 -0.34; O 95: -1.13 -0.96 2.44; O 117: 1.63 2.45 -0.35; Ga 28: 2.60 1.38 0.74; O 119: 2.45 -0.05 1.95; Zn 60: -0.20 3.23 0.11; O 154: 3.26 -0.02 -0.37; O 147: -1.69 0.03 -2.98; O 148: -0.73 -3.32 0.62; Ga 23: -0.28 0.30 3.44; Ga 26: 3.07 -1.54 0.91; O 160: 1.11 1.48 -3.08; Ga 19: -3.12 -0.43 -1.98; Zn 65: 2.02 -2.25 -2.26; Ga 21: -1.39 -2.77 2.30; O 143: 1.95 -2.66 2.05", "about_this_form": ["This form came from a search for H on metal, which usually isn't the lowest at this charge: in r²SCAN a hydroxyl beside a metal–metal bond is often lower.", "The film doesn't go back once this defect is undone, so its changes include a lasting rearrangement."], "nuclei": [{"nucleus": "²H of atom 171", "is": "an H on metal", "neighbours_(and_how_many_O_each_metal_has)": "Zn at 1.82 Å (4 O), In at 1.90 Å (5 O); nearest O at 2.48 and 2.49 Å", "C_Q_MHz": {"r²SCAN": 0.031, "LAK": 0.032, "HSE06": 0.032}, "η": {"r²SCAN": 0.82, "LAK": 0.8, "HSE06": 0.84}}, {"nucleus": "¹⁷O of atom 147", "is": "the most changed O within 4 Å", "neighbours_(and_how_many_O_each_metal_has)": "Ga at 1.81 Å (4 O), Zn at 1.94 Å (5 O), Zn at 2.10 Å (4 O)", "from_the_defect_Å": 3.42, "in_the_perfect_film": "Ga at 1.82 Å (4 O), Zn at 1.86 Å (4 O), Zn at 2.04 Å (4 O)", "moved_from_there_Å": 0.13, "in_the_perfect_film_in_r²SCAN": {"C_Q_MHz": 4.38, "η": 0.91}, "C_Q_MHz": {"r²SCAN": 3.99, "LAK": 3.8, "HSE06": 4.07}, "η": {"r²SCAN": 0.9, "LAK": 0.9, "HSE06": 0.93}}, {"nucleus": "⁶⁷Zn of atom 66", "is": "the nearest metal to an H on metal", "neighbours": "O at 1.99, 2.01, 2.10 and 2.11 Å; H at 1.82 Å; nearest metal Zn at 2.92 Å", "from_the_defect_Å": 1.82, "in_the_perfect_film": "O at 1.92, 1.96, 1.99 and 2.04 Å; nearest metal Zn at 3.09 Å", "moved_from_there_Å": 0.2, "in_the_perfect_film_in_r²SCAN": {"C_Q_MHz": 15.7, "η": 0.76}, "C_Q_MHz": {"r²SCAN": 12.5, "LAK": 13.1, "HSE06": 13.0}, "η": {"r²SCAN": 0.64, "LAK": 0.58, "HSE06": 0.61}}], "other_atoms_within_4_Å": {"columns": "the atom (and its neighbours), its distance from the defect in Å, C_Q in MHz in the perfect film in r²SCAN, the same here in r²SCAN, LAK and HSE06, and η here in r²SCAN", "rows": ["In 17 (5 O and 1 H, was 5 O) 1.90 -111 -198 -201 -211 0.28", "O 151 (In2Zn2) 2.48 -2.45 -1.84 -1.68 -2.01 0.69", "O 91 (Zn4, was Zn3) 2.49 3.33 2.01 1.93 2.06 0.09", "O 132 (InGa2) 2.78 4.38 3.78 3.50 3.98 0.73", "Zn 71 (4 O) 2.83 18.4 -20.8 -21.0 -21.6 0.72", "O 150 (InGa2Zn) 2.84 2.40 -2.19 -2.15 -2.21 0.90", "O 95 (InGa2) 2.85 5.58 5.26 4.92 5.47 0.72", "O 117 (InGaZn) 2.97 5.92 6.06 5.75 6.23 0.50", "Ga 28 (4 O) 3.03 36.3 38.1 38.0 39.1 0.39", "O 119 (Ga3) 3.13 4.53 4.71 4.42 4.89 0.43", "Zn 60 (5 O) 3.24 19.8 18.8 19.3 19.0 0.83", "O 154 (Ga3) 3.28 5.52 5.25 4.88 5.47 0.25", "O 148 (InGaZn) 3.45 4.64 4.98 4.53 5.23 0.70", "Ga 23 (4 O) 3.46 -22.1 21.0 21.1 22.0 0.92", "Ga 26 (5 O) 3.56 14.2 13.8 13.7 14.1 0.44", "O 160 (In2Zn2) 3.59 1.44 -1.70 -1.69 -1.72 0.70", "Ga 19 (4 O) 3.73 21.4 17.9 18.0 18.9 0.88", "Zn 65 (4 O) 3.77 -19.3 -13.4 -13.4 -14.0 0.34", "Ga 21 (4 O) 3.86 12.5 11.3 11.3 11.5 0.96", "O 143 (InGa2) 3.89 5.48 5.47 5.05 5.70 0.75"]}, "run_times": ["r²SCAN ground state, with core levels and field gradients, in VASP, 2 runs (171 to 172 atoms): 613 to 829 s each on 16 vCPUs (Intel Xeon).", "LAK ground state, with core levels and field gradients, in VASP (172 atoms): 533 s on 16 vCPUs (Intel Xeon).", "HSE06 ground state, with core levels and field gradients, in VASP (172 atoms): 3,408 s on 16 vCPUs (AMD EPYC)."]}